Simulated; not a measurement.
{"material": "amorphous ZnSnO₃", "defect": "O vacancy", "method": "These results are calculated by density functional theory, in the hybrid HSE06 unless a key names another functional. The film is modelled by 6 periodic cells, with no surface, which were chosen from 8 for a low energy and a wide gap. First the learned potential PET-MAD-S 1.6 quenched them from the melt at about 60 K/ps, with springs to keep hot anions from pairing. r²SCAN then aged each by keeping whichever of over 100 local disturbances lowered it, and r²SCAN+rVV10 relaxed it to zero stress. Plain r²SCAN then relaxed its atoms once more. Each site is a random O atom of a cell. The film only relaxes about the defect, and isn't melted or annealed with it. The search can move the defect by a bond or more, and to another place at each charge. Our plane-wave PAW DFT code relaxed each charge at fixed volume and spin, first in r²SCAN (500 eV) from distorted starts and from the neighbouring charges' structures, and then in HSE06 (450 eV) from the best of those, at the k-point (¼, ¼, ¼), with Γ too for the band edges. Spin–orbit coupling and zero-point motion are left out. Charged cells have Kumagai and Oba's correction, and vertical levels that of Gake et al., both in our own code, with the film's dielectric constants from perturbation theory in r²SCAN, at Γ in one to three of its cells.", "known_error": "In our tests, mostly on vacancies, H and main-group guests in oxides and nitrides, a site's thermodynamic level in HSE06 moved by 0.05 eV in VASP at the same structures (root mean square), by 0.2 in a cell four times as large, and by 0.2 with 60% more starts, which moved a mean of six sites by 0.1. Most hardly moved, and a few by 1 eV or more. Those starts moved HSE06's vertical levels by 0.4 eV, and formation energies in both HSE06 and r²SCAN by 0.2, apart from two sites in Si₃N₄. Where we compared them, HSE06's gaps of such cells lay from about 1.5 eV under measured ones (SiO₂ and AlN) to about 1 over (Nb₂O₅), so whether a level near an edge is in a real film's gap isn't settled.", "check_against_measurements": "In HSE06, eleven vertical levels in amorphous oxides were 0.9 eV from measured absorption, photoemission and detrapping energies (root mean square), which misses our bar of 0.6, though an absorption also has the attraction that these leave out. The error in a change was 1.2 eV, against 2.1 for predicting none. HSE06's thermodynamic levels in two silicate glasses failed against redox potentials in melts: under 80% of pairs were in order, and changes were worse than predicting none. A melt compensates each charge and these cells don't, and the errors follow the defect's charge, by about 1 eV for each unit.", "definitions": "A level is the Fermi level at which two relaxed charges are equal in energy, whatever barrier lies between them. A vertical level keeps the atoms of its first charge, and has no attraction between electron and hole. Each method's edges are its own highest filled and lowest empty levels of the same cell with nothing added. They can be tail states, and they and the film's own traps can lie on the miscoordinated atoms that a fast quench leaves. U is the level at which a charge gains an electron less that at which it loses one. It is given only at sites where every carrier is on or beside the defect, so its mean needn't be the difference of the mean levels. A carrier counts as spread if under about half of it lies in a sphere of 15 atoms' volume. So small a cell can't hold a shallow, hydrogen-like state. A state with no unpaired electron is spin-restricted. Each method has its own state of each charge, which is the lowest that it found, except that one with a spread carrier has to be 0.7 eV lower to count, and one with a carrier trapped elsewhere 0.5 eV. Charges that weren't tried can be lower, as the film itself can trap further carriers. A bond is any contact within 0.45 Å of the covalent radii's sum that no third atom bridges at over 80°. Formation energies have the Fermi level at the method's own valence edge, and exchange atoms with O₂ molecules. They leave out what the glass itself gained, where undoing the defect shows a gain. That as first relaxed is of the vacancy where it was made, with no search. An atom's spin or share is that in its Voronoi cell.", "charges_tried": ["+2", "+1", "0", "−1", "−2"], "site": "4 of 6", "place_angstrom": [8.97, 5.85, 9.97], "bonds_of_the_O_that_was_there_in_r2scan": "Sn at 2.01, Sn at 2.11, Sn at 2.25, Zn at 2.27 Å", "the_host_cells_atoms_by_number_of_bonds_in_r2scan": {"O": {"2": 1, "3": 41, "4": 21}, "Sn": {"5": 6, "6": 15}, "Zn": {"3": 2, "4": 13, "5": 5, "6": 1}}, "structure_before_relaxing_made_from_the_r2scan_host": {"lattice_angstrom": [[10.878, 0.006, -0.156], [0.005, 10.866, -0.196], [-0.155, -0.196, 11.021]], "positions_angstrom": {"O1": [0.79, 6.66, 10.83], "O2": [1.73, 5.79, 3.19], "O3": [7.21, 0.14, 10.57], "O4": [5.81, 7.88, 1.13], "O5": [3.27, 4.72, 0.95], "O6": [8.1, 3.41, 1.06], "O7": [7.41, 4.2, 3.84], "O8": [0.83, 9.95, 6.44], "O9": [6.06, 5.36, 0.5], "O10": [10.7, 8.04, 2.7], "O11": [5.82, 1.5, 4.81], "O12": [10.4, 9.46, -0.04], "O13": [7.5, 3.48, 9.47], "O14": [6.75, 4.44, 6.76], "O15": [9.87, 5.52, 4.72], "O16": [2.96, 7.8, 2.01], "O17": [8.99, 9.56, 7.73], "O18": [9.81, 4.6, 7.81], "O19": [7.84, 8.43, 10.53], "O20": [10.19, 10.76, 4.23], "O21": [3.3, 8.38, 7.54], "O22": [1.54, 9.89, 9.2], "O23": [3.86, 0.44, 8.86], "O24": [3.76, -0.02, 6.11], "O25": [9.73, 0.83, 9.32], "O26": [2.49, 2.2, 0.4], "O27": [3.95, 6.12, 5.53], "O28": [7.35, 7.23, 4.54], "O29": [10.14, 4.3, 2.32], "O30": [4.91, 6.12, 2.88], "O31": [1.84, 1.92, 5.36], "O32": [6.5, 1.12, 7.86], "O33": [8.63, 6.58, 1.6], "O34": [1.5, 3.01, 2.9], "O35": [5.41, 2.82, 1.73], "O36": [4.01, 3.56, 3.97], "O37": [3.8, 2.98, 6.84], "O38": [7.75, 9.29, 2.17], "O39": [5.23, 10.65, 1.62], "O40": [3.5, 1.09, 3.16], "O41": [1.72, 4.1, 8.83], "O42": [4.67, 3.0, 9.84], "O43": [4.52, 8.79, 3.88], "O44": [7.25, 10.03, 5.17], "O45": [1.22, 1.34, 7.93], "O46": [6.4, 6.35, 9.11], "O47": [6.02, 8.67, 7.16], "O48": [8.35, 6.66, 7.02], "O49": [9.0, 1.54, 6.76], "O50": [5.23, 9.17, 9.79], "O51": [10.28, 2.73, 4.35], "O52": [3.89, 5.8, 8.02], "O53": [3.52, 7.13, 10.26], "O54": [10.76, 1.19, 1.8], "O55": [1.66, 10.2, 3.4], "O56": [9.75, 8.15, 5.33], "O57": [1.45, 4.71, 5.99], "O58": [1.88, 7.72, 5.15], "O59": [2.55, 10.08, 0.68], "O60": [0.76, 6.72, 7.92], "O61": [7.9, 1.26, 2.95], "O62": [10.71, 3.93, 10.73], "Sn63": [6.34, 3.48, 0.01], "Sn64": [9.3, 4.96, 0.64], "Sn65": [7.91, 8.45, 6.25], "Sn66": [0.55, 4.47, 4.11], "Sn67": [7.85, 5.16, 8.32], "Sn68": [3.32, 6.93, 3.86], "Sn69": [8.88, 9.98, 9.74], "Sn70": [2.45, 6.61, 6.84], "Sn71": [6.51, 9.68, 0.46], "Sn72": [4.84, 7.52, 8.68], "Sn73": [3.37, 2.98, 2.11], "Sn74": [4.36, 6.45, 0.9], "Sn75": [10.35, 0.28, 7.44], "Sn76": [3.89, 1.79, 5.08], "Sn77": [1.74, 3.07, 7.1], "Sn78": [3.5, 9.91, 2.43], "Sn79": [8.72, 3.0, 3.04], "Sn80": [0.16, 5.34, 9.41], "Sn81": [0.42, 9.03, 4.6], "Sn82": [2.56, 10.3, 7.49], "Sn83": [0.66, 1.23, 3.84], "Zn84": [7.7, 5.4, 5.32], "Zn85": [4.86, 2.05, 8.22], "Zn86": [1.83, 8.23, 10.15], "Zn87": [8.21, 1.94, 8.58], "Zn88": [8.4, 10.45, 3.55], "Zn89": [10.22, 6.28, 6.47], "Zn90": [2.9, 3.63, 10.24], "Zn91": [9.32, 8.44, 1.23], "Zn92": [9.17, 6.95, 3.56], "Zn93": [4.89, 4.78, 6.7], "Zn94": [0.6, 2.69, 0.96], "Zn95": [7.25, 1.08, 6.02], "Zn96": [5.64, 4.38, 3.31], "Zn97": [5.23, 9.6, 5.56], "Zn98": [7.25, 6.86, -0.06], "Zn99": [0.74, 10.53, 1.01], "Zn100": [2.76, 0.31, 10.47], "Zn101": [5.98, 1.25, 2.86], "Zn102": [1.1, 6.97, 1.72], "Zn103": [6.34, 7.88, 3.04], "Zn104": [5.85, 10.46, 8.57]}}, "gap_in_hse06_ev": 2.5, "gap_in_r2scan_ev": 1.29, "levels": [{"charges": "+2/+1", "above_valence_edge_in_hse06_ev": 2.36, "below_conduction_edge_in_hse06_ev": 0.13, "above_valence_edge_in_r2scan_ev": 1.33}, {"charges": "+1/0", "above_valence_edge_in_hse06_ev": 2.04, "below_conduction_edge_in_hse06_ev": 0.45, "above_valence_edge_in_r2scan_ev": 1.12}, {"charges": "0/−1", "above_valence_edge_in_hse06_ev": null, "below_conduction_edge_in_hse06_ev": null, "notes_on_hse06": ["Here there is no value, as a carrier is spread over the cell at charge −1."]}, {"charges": "−1/−2", "above_valence_edge_in_hse06_ev": null, "below_conduction_edge_in_hse06_ev": null, "notes_on_hse06": ["Here there is no value, as a carrier is spread over the cell at charge −1."]}, {"charges": "+2/0", "above_valence_edge_in_hse06_ev": 2.2, "below_conduction_edge_in_hse06_ev": 0.29, "above_valence_edge_in_r2scan_ev": 1.22}, {"charges": "0/−2", "above_valence_edge_in_hse06_ev": 3.28, "below_conduction_edge_in_hse06_ev": -0.78, "above_valence_edge_in_r2scan_ev": 2.53, "notes_on_hse06": ["Here it lies above the conduction edge, so charge −2 is at best metastable.", "Here a carrier lies mainly on the film's atoms beyond the defect's first neighbours at charge −2, in a trap that the film has anyway or that the defect made, or the defect has moved."]}], "vertical_levels": [{"from_charge": "+1", "to_charge": "+2", "above_valence_edge_in_hse06_ev": 0.79, "below_conduction_edge_in_hse06_ev": 1.71}, {"from_charge": "+1", "to_charge": "0", "above_valence_edge_in_hse06_ev": 2.76, "below_conduction_edge_in_hse06_ev": -0.27, "notes_on_hse06": ["Here it lies within the conduction band."]}, {"from_charge": "0", "to_charge": "+1", "above_valence_edge_in_hse06_ev": 1.16, "below_conduction_edge_in_hse06_ev": 1.34}], "u_by_charge_in_hse06_ev": {"+1": -0.32}, "neutral_formation_energy_as_first_relaxed_in_hse06_ev": 2.84, "neutral_formation_energy_as_first_relaxed_in_r2scan_ev": 3.1, "states_in_hse06": [{"charge": "+2", "unpaired_electrons": 0, "lowest_of_the_charges_tried_at_fermi_levels": "below 2.20 eV", "formation_energy_in_hse06_ev": -1.56, "formation_energy_in_r2scan_ev": 0.65, "correction_included_in_hse06_ev": 0.35, "O_atoms_that_moved_over_1.2_angstrom_and_may_have_moved_the_defect": 1, "unpaired_electrons_tried_in_either_method": [0], "starts": {"HSE06": 1, "r²SCAN": 7}, "largest_force_ev_per_angstrom": 0.017, "relaxed_positions_of_atoms_that_moved_over_0.15_angstrom": {"O6": [8.02, 3.13, 1.1], "O13": [7.75, 3.72, 9.71], "O18": [9.7, 5.01, 8.33], "O29": [9.93, 4.39, 2.32], "O33": [8.98, 6.41, 0.45], "O42": [4.82, 3.07, 9.75], "O62": [10.82, 3.86, 10.66], "Sn64": [9.26, 4.52, 0.42], "Sn67": [7.72, 5.25, 8.28], "Sn80": [0.49, 5.38, 9.47], "Zn86": [1.93, 8.31, 10.23], "Zn91": [9.33, 8.31, 1.11], "Zn92": [9.23, 7.09, 3.8], "Zn94": [0.68, 2.54, 0.87], "Zn99": [0.73, 10.4, 1.15]}}, {"charge": "+1", "unpaired_electrons": 1, "carriers": "on or beside the defect", "formation_energy_in_hse06_ev": 0.8, "formation_energy_in_r2scan_ev": 1.98, "correction_included_in_hse06_ev": 0.07, "atoms_with_most_spin": [{"atom": "Sn64", "spin": 0.33, "from_where_the_vacancy_was_made_angstrom": 2.0, "bonds": "O at 2.02, O at 2.02, O at 2.03, O at 2.04 Å"}, {"atom": "O33", "spin": 0.17, "from_where_the_vacancy_was_made_angstrom": 2.7, "bonds": "Zn at 2.02, Sn at 2.03, Zn at 2.07, Zn at 2.13 Å"}, {"atom": "O62", "spin": 0.11, "from_where_the_vacancy_was_made_angstrom": 2.7, "bonds": "Zn at 1.92, Sn at 2.02, Sn at 2.05 Å"}], "unpaired_electrons_tried_in_either_method": [1], "starts": {"HSE06": 1, "r²SCAN": 17}, "largest_force_ev_per_angstrom": 0.031, "relaxed_positions_of_atoms_that_moved_over_0.15_angstrom": {"O18": [9.69, 4.93, 8.24], "Sn67": [7.7, 5.18, 8.25], "Sn80": [0.43, 5.36, 9.44], "Zn98": [7.22, 6.82, 0.1]}}, {"charge": "0", "unpaired_electrons": 0, "carriers": "on or beside the defect", "lowest_of_the_charges_tried_at_fermi_levels": "above 2.20 eV", "formation_energy_in_hse06_ev": 2.84, "formation_energy_in_r2scan_ev": 3.1, "other_minima": [{"uncorrected_energy_over_this_in_hse06_ev": 1.09, "unpaired_electrons": 2, "carriers": "some away from the defect"}], "unpaired_electrons_tried_in_either_method": [0, 2], "starts": {"HSE06": 2, "r²SCAN": 20}, "largest_force_ev_per_angstrom": 0.008, "relaxed_positions_of_atoms_that_moved_over_0.15_angstrom": {"O18": [9.74, 4.82, 8.14], "Sn64": [9.26, 5.05, 0.47], "Sn80": [0.41, 5.33, 9.44], "Zn98": [7.24, 6.8, 0.1]}}, {"charge": "−1", "unpaired_electrons": 1, "carriers": "some spread over the cell", "atoms_with_most_spin": [{"atom": "Sn77", "spin": 0.07, "from_where_the_vacancy_was_made_angstrom": 5.6, "bonds": "O at 1.99, O at 2.00, O at 2.03, O at 2.07, O at 2.09 Å"}], "other_minima": [{"uncorrected_energy_over_this_in_hse06_ev": 0.76, "unpaired_electrons": 1, "carriers": "on or beside the defect"}], "unpaired_electrons_tried_in_either_method": [1], "starts": {"HSE06": 7, "r²SCAN": 21}, "largest_force_ev_per_angstrom": 0.043, "relaxed_positions_of_atoms_that_moved_over_0.15_angstrom": {"O18": [9.72, 4.84, 8.21], "O29": [10.06, 4.47, 2.31], "O33": [8.4, 6.72, 1.9], "Sn64": [9.23, 5.1, 0.55], "Sn80": [0.42, 5.32, 9.48], "Zn89": [10.22, 6.4, 6.58], "Zn99": [0.72, 10.48, 1.17], "Zn103": [6.64, 7.63, 2.87]}}, {"charge": "−2", "unpaired_electrons": 0, "carriers": "some trapped elsewhere in the film", "formation_energy_in_hse06_ev": 9.39, "formation_energy_in_r2scan_ev": 8.15, "correction_included_in_hse06_ev": 0.49, "trapped_pairs": [{"what": "a pair of electrons", "mainly_on": [{"atom": "Sn77", "share": 0.34, "from_where_the_vacancy_was_made_angstrom": 5.0, "bonds": "O at 2.15, O at 2.21, O at 2.27, O at 2.30 Å"}, {"atom": "O57", "share": 0.11, "from_where_the_vacancy_was_made_angstrom": 5.6, "bonds": "Sn at 2.05, Sn at 2.11, Sn at 2.27 Å"}, {"atom": "O45", "share": 0.1, "from_where_the_vacancy_was_made_angstrom": 6.1, "bonds": "Sn at 2.04, Sn at 2.14, Sn at 2.15 Å"}]}], "other_minima": [{"uncorrected_energy_over_this_in_hse06_ev": 0.52, "unpaired_electrons": 0, "carriers": "on or beside the defect"}], "unpaired_electrons_tried_in_either_method": [0], "starts": {"HSE06": 2, "r²SCAN": 19}, "largest_force_ev_per_angstrom": 0.047, "relaxed_positions_of_atoms_that_moved_over_0.15_angstrom": {"O15": [9.9, 5.51, 4.88], "O18": [9.71, 4.93, 8.29], "O27": [4.08, 6.22, 5.48], "O29": [10.07, 4.53, 2.33], "O33": [8.37, 6.74, 1.92], "O37": [3.96, 2.96, 6.77], "O42": [4.75, 2.83, 9.9], "O45": [1.29, 1.14, 7.97], "O57": [1.61, 4.85, 5.87], "Sn64": [9.24, 5.12, 0.56], "Sn77": [0.93, 3.07, 7.09], "Sn80": [0.48, 5.33, 9.5], "Zn89": [10.24, 6.42, 6.59], "Zn93": [4.83, 4.68, 6.58], "Zn99": [0.75, 10.48, 1.16], "Zn103": [6.63, 7.63, 2.88]}}]}